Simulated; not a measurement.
{"formula": "Na2AgGdBr6", "space_group": "C2", "property": "effective masses", "method": {"name": "r²SCAN+rVV10 without spin–orbit coupling or phonons, as the bare bands' conductivity masses, averaged over each edge's carriers at 300 K", "program": "The DFT code and BoltzTraP2 26.3.1"}, "notes": ["A carrier's mass is the harmonic mean over directions.", "The distance to the next band is the least at one k-point, among the states within 0.1 eV of the edge.", "A density-of-states mass is that of one band with both spins which would hold as many carriers.", "Spin–orbit coupling on its heavy atoms can change the masses markedly.", "The moments are held in their order, which a real crystal may have lost at 300 K. Another order, even of nearly the same energy, can halve or double a heavy mass.", "Values are capped at 50 mₑ. A heavier mass is only rough, and the interpolation's noise can make it far too light.", "Coordinates of k are in the reciprocal axes of the conventional cell.", "The remaining notes are on the crystal's structure and ground state.", "The gap of a halide in r²SCAN+rVV10 is typically 25 to 35% too narrow, by our tests.", "r²SCAN+rVV10 can choose the wrong magnetic order, or give one to a crystal that really has none."], "caution": "Some of these results are doubtful; see the notes after them.", "values": {"electron_mass_mₑ": "over 50", "electron_masses_by_direction_mₑ": {"along b": "over 50", "at 11° from the normal to the bc plane": "over 50", "at 11° from c": "over 50"}, "electron_density_of_states_mass_mₑ": 31, "effective_density_of_conduction_states_at_300_K_per_cm3": 4.4e+21, "conduction_bottom_at": "zone-boundary point k = (0.5, 0.5, −0.5)", "distance_to_the_next_conduction_band_of_its_spin_eV": 0.04, "distance_to_the_conduction_bottom_of_the_other_spin_eV": 0.97, "hole_mass_mₑ": 3.0, "hole_masses_by_direction_mₑ": {"at 3° from [101]": 1.3, "along b": 4.5, "at 3° from [10−1]": 47}, "hole_density_of_states_mass_mₑ": 3.5, "effective_density_of_valence_states_at_300_K_per_cm3": 1.6e+20, "valence_top_at": "zone-boundary point k = (0, 1, 0)", "distance_to_the_next_valence_band_of_its_spin_eV": 0.26, "distance_to_the_valence_top_of_the_other_spin_eV": 0.02}, "structure": {"cell": {"a": 7.114, "b": 12.34, "c": 7.184, "beta": 110.35}, "sites": [["Na", "2a", 0, 0, 0], ["Na", "2b", 0, 0.8382, 0.5], ["Ag", "2a", 0, 0.3354, 0], ["Gd", "2a", 0, 0.6665, 0], ["Br", "4c", 0.2444, 0.8278, 0.247], ["Br", "4c", 0.2442, 0.503, 0.2426], ["Br", "4c", 0.2438, 0.6702, 0.761]], "relaxed_in": "r²SCAN+rVV10", "starting_structure": "a calculated one, made by putting other elements into a structure from the Materials Project or the Crystallography Open Database and relaxing it with the learned potential PET-OMat"}, "ground_state": {"method": "r²SCAN+rVV10", "program": "dft", "energy_above_hull_meV_per_atom": 21, "magnetic_order": "ferromagnetic", "kind_of_order_is_decided_in_this_method": false}, "notes_on_the_results": {"notes": ["Electrons, whose edge lies at the zone-boundary point k = (0.5, 0.5, −0.5): 2800 mₑ along b, 3300 at 11° from the normal to the bc plane and 4700 at 11° from c, with a harmonic mean of 3500. Their density-of-states mass, that of one band with both spins which would hold as many carriers as all their valleys do, is 31.1 mₑ. At the edge's own wavevector, the next band of its spin lies 0.06 eV higher. Among the states within 0.1 eV of the edge, that vertical distance falls to about 0.04 eV. The other spin's edge lies about 0.97 eV higher.", "HSE06 puts the conduction bottom at Γ, so the electrons' masses may differ from these.", "The gap of these bands, 2.54 eV, is well under HSE06's, 4.35, so their edges may be other states than the real ones, or have other shapes.", "The conduction bottom is probably gadolinium's empty 4f level, as it chiefly was in 161 of the 162 similar crystals with such heavy electrons whose edges we analysed. The electrons' masses then depend strongly on where that level falls, and in one repeat a second code's was nearly three times as heavy.", "The remaining notes are on the crystal's structure and ground state.", "The magnetic order is undecided, since the lowest states are too close to rank with confidence. The spins lie 7.1 Å or more apart and hardly couple, so they would be paramagnetic at all but the lowest temperatures."], "on_the_method": {"known_error": "We have no test on magnets or on bands as narrow as its electrons' and holes', whose masses depend strongly on the functional, and whose real carriers often hop as small polarons."}}, "run_times": {"this_property": ["r²SCAN+rVV10 single point with band energies, 6 runs (10 atoms, 160 k-points, spin-polarised): from 16 s (bands at 1 k-point) to 69 s (bands at 320 k-points) on 16 vCPUs (Intel Xeon), summing to 4.5 min.", "BoltzTraP2, band interpolation and Boltzmann transport (10 atoms, 11 bands, 443 irreducible k-points): 6 s on 4 vCPUs (Intel Xeon).", "Together these used 72 vCPU-minutes."]}}